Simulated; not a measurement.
{"formula": "SrCuO2", "space_group": "Cmcm", "property": "orbital make-up of the electronic states", "method": {"name": "r²SCAN, with Löwdin's projections of the states", "program": "our DFT code", "known_error": "In our tests on 61 crystals, our DFT code and VASP agreed within 0.05 eV on a centre and 1 point on a share nine times in ten, but another choice of orbitals often changes a share by 10 to 60% of itself, and typically moves a centre by 0.1 eV, or by 0.3 for an early metal's d and 0.7 for a metal's p."}, "notes": ["Our DFT code projects the states on free atoms' orbitals, made orthogonal by Löwdin's method, and our own script averages over energy, so counts and shares are approximate.", "A shell's centre is the mean energy of the middle 80% of its filled states, over all its element's atoms, and its marks are the means around their 10% and 90% points. Its count includes its share of the bonds, so a formally empty shell has one too.", "What a shell has below the lowest energy that is counted, as in the 2s bands of N, O and F, is left out, so its count can be short.", "Energies are from the valence-band top, and states are counted down to −12 eV. A shell may have gaps between its marks, so its centre is a mean and needn't be a level. Weight in a distant band can pull a mark far out, and the centre too.", "The shares of the highest filled and the lowest empty state are means over any states that are degenerate with them. Those within 0.3 eV can differ, since a flatter band nearby can outweigh that state.", "The rest of the states lies in shells that aren't named, such as most elements' outer s, or in no orbital, as between the atoms. Most metals' empty p shells aren't projected on, so their neighbours' counts and shares take in part of that weight.", "The empty d shell of Sr is projected on for the shares, and not for the counts.", "The d shell of Sr is wide enough to take in part of the neighbours' states, so its weight in the filled states can be too high.", "The remaining notes are on the crystal's structure and ground state.", "r²SCAN can choose the wrong magnetic order, or give one to a crystal that really has none."], "caution": "The crystal's structure or ground state is in some doubt; see the notes after the results.", "values": {"filled_shells": {"Cu 3d": {"electrons_per_atom": 9.2, "centre_eV": -2.85, "lower_mark_eV": -5.1, "upper_mark_eV": -1.3}, "O 2p": {"electrons_per_atom": 5.2, "centre_eV": -3.17, "lower_mark_eV": -5.7, "upper_mark_eV": -1.3}}, "shares_within_0.3_eV_of_the_valence_band_top_percent": {"O 2p": 56, "Cu 3d": 37, "Sr 4d": 2, "the rest": 5}, "shares_within_0.3_eV_of_the_conduction_band_bottom_percent": {"Cu 3d": 54, "O 2p": 38, "Sr 4d": 2, "the rest": 6}, "shares_of_the_highest_filled_state_percent": {"O 2p": 58, "Cu 3d": 36, "Sr 4d": 2, "the rest": 4}, "shares_of_the_lowest_empty_state_percent": {"Cu 3d": 59, "O 2p": 32, "Sr 4d": 3, "the rest": 7}}, "structure": {"cell": {"a": 3.591, "b": 16.222, "c": 3.913}, "sites": [["Sr", "4c", 0, 0.168, 0.25], ["Cu", "4c", 0, 0.4384, 0.25], ["O", "4c", 0, 0.321, 0.25], ["O", "4c", 0, 0.5553, 0.25]], "relaxed_in": "r²SCAN", "starting_structure": "a calculated one from the Materials Project"}, "ground_state": {"method": "r²SCAN", "program": "our DFT code", "energy_above_hull_meV_per_atom": 0, "magnetic_order": "antiferromagnetic"}, "notes_on_the_results": {"notes": ["The remaining notes are on the crystal's structure and ground state.", "Without a U, the gap in r²SCAN of a compound with moments on an open d shell can be several times too narrow."]}, "run_times": {"this_property": ["Our DFT code, r²SCAN single point with density of states, 2 runs (16 atoms, 75 k-points, 847-point k-mesh for the density of states, spin-polarised): 1.8 to 2.1 min each on 16 vCPUs (Intel Xeon).", "Of these, the runs added for the analysis of the shells used 34 vCPU-minutes.", "Of these, the runs added for the analysis of the band edges used 28 vCPU-minutes."]}}